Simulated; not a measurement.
{"formula": "RbSb2", "space_group": "C2/m", "property": "band gap under pressure", "method": {"name": "r²SCAN+rVV10, from cells of slightly less and more volume with the shape and atoms relaxed, at 0 K", "program": "dft", "known_error": "In our tests of r²SCAN on nine mostly stiff crystals without moments, the gap's dE/d ln V was on average 1.0 eV from the measured one and its dE/dP 7 meV per GPa, though a soft crystal's error per GPa can be many times that."}, "notes": ["The slopes leave out spin–orbit coupling, which can change them.", "The remaining notes are on the crystal's structure and ground state.", "Without spin–orbit coupling, a narrow gap in r²SCAN+rVV10 of a compound of Sb, Te, Hg or Tl can be too wide as well as too narrow."], "caution": "Some of these results are doubtful; see the notes after them.", "values": {"gap_slope_with_pressure_meV_per_GPa": 39.3, "gap_slope_with_log_volume_eV": -0.71, "least_direct_gap_slope_with_log_volume_eV": -0.11, "hydrostatic_bulk_modulus_GPa": 18.1}, "structure": {"cell": {"a": 13.911, "b": 4.166, "c": 8.592, "beta": 105.25}, "sites": [["Rb", "4i", 0.1637, 0, 0.1993], ["Sb", "4i", 0.0968, 0, 0.6093], ["Sb", "4i", 0.4331, 0, 0.1847]], "relaxed_in": "r²SCAN+rVV10", "starting_structure": "a calculated one from the Materials Project"}, "ground_state": {"method": "r²SCAN+rVV10", "program": "dft", "energy_above_hull_meV_per_atom": 0, "band_gap_eV": 0.62, "band_gap_with_spin_orbit_eV": 0.57, "magnetic_order": "none"}, "notes_on_the_results": {"notes": ["With 2% less and more volume (steps of 0.02 in ln V), and the shape and atoms relaxed, the pressure changes by +0.38 and −0.34 GPa, which is a bulk modulus of 18.1 GPa. Each 1% of volume changes a by 0.38%, b by 0.20% and c by 0.42%, and the angles too.", "The r²SCAN+rVV10 gap changes by +13 meV when squeezed and by −15 meV when stretched, so dE/d ln V is −0.71 eV and dE/dP is 39.3 meV per GPa.", "The least direct gap changes by +1 meV when squeezed and by −4 meV when stretched, so its dE/d ln V is −0.11 eV and its dE/dP is 6.3 meV per GPa. The two sides differ, so that slope is rough.", "A slope of under 1 eV in the volume is within the method's error, so even its sign is unsure."]}, "run_times": {"this_property": ["r²SCAN+rVV10 relaxation in a fixed cell, 9 runs (6 atoms, 200 k-points): from 7 s (3 steps) to 21 s (5 steps) on 16 vCPUs (AMD EPYC), summing to 1.9 min.", "r²SCAN+rVV10 single point with band energies, 3 runs (6 atoms): from 15 s (120 k-points, bands at 48 k-points) to 17 s (108 k-points, bands at 30 k-points) on 4 vCPUs (AMD EPYC), summing to 48 s.", "Together these used 34 vCPU-minutes."]}}